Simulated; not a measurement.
{"formula": "La2O2Se", "space_group": "P-3m1", "property": "surface energy and band edges", "of": {"face": "(0 0 0 1)", "termination": "O, with La at 0.63 Å beneath it as cut"}, "method": {"name": "r²SCAN on a slab, with HSE06 for the band edges that are marked so", "program": "dft", "known_error": "In our tests on ten faces, ionisation energies were on average 0.4 eV off in HSE06 and 0.8 in r²SCAN, and up to 1.1 and 1.7 too low (MgO), and seven faces' affinities 0.3 and 0.4 eV off on average, and up to 0.9 and 1.2; the surface energy is untested."}, "notes": ["The cut breaks 13.8 La–O (2.40 Å) bonds per nm², for the two new faces together.", "The slab is bare and stoichiometric. A learned potential (PET-OMat) chose its cut and starting positions, from which r²SCAN relaxed it, with its middle held. A reconstruction may have been missed.", "The remaining notes are on the crystal's structure and ground state.", "The gap in r²SCAN is typically 20 to 30% too narrow, by our tests."], "values": {"surface_energy_J_per_m2": 0.91, "ionisation_energy_eV": 4.58, "electron_affinity_eV": 1.82, "ionisation_energy_hse06_eV": 4.87, "electron_affinity_hse06_eV": 1.49, "gap_at_face_eV": 2.76, "tensile_surface_stress_averaged_over_directions_N_per_m": 3.4, "outer_atoms_move_out_from_slab_middle_A": {"O": -0.09}}, "structure": {"cell": {"a": 4.093, "c": 7.172}, "sites": [["La", "2d", "1/3", "2/3", 0.2885], ["O", "2d", "1/3", "2/3", 0.6236], ["Se", "1a", 0, 0, 0]], "relaxed_in": "r²SCAN", "starting_structure": "a measured one from the Crystallography Open Database", "slab": {"atoms": 15, "thickness_A": 21.5, "surface_cell": {"a": 4.09, "b": 4.09, "gamma": 120.0}}}, "ground_state": {"method": "r²SCAN", "program": "dft", "energy_above_hull_meV_per_atom": 0, "magnetic_order": "none"}, "run_times": {"this_property": ["The learned potential PET-OMat, first guess at the structure, which DFT may not use (5 atoms): 9 s on 4 vCPUs (AMD EPYC).", "The learned potential PET-OMat, screening and relaxations of candidate slabs, 3 runs (at most 128 atoms): from 16 s (1 face) to 2.3 min (12 faces) on 16 vCPUs, summing to 3.3 min.", "r²SCAN relaxation in a fixed cell, 4 runs (cell with vacuum): from 13 s (25 atoms, 8 k-points, 4 steps) to 38 s (60 atoms, 6 k-points, 5 steps) on 16 vCPUs (AMD EPYC), summing to 97 s.", "r²SCAN relaxation in a fixed cell, 2 runs (16 k-points, cell with vacuum): 12 s (10 atoms, 4 steps) and 15 s (15 atoms, 2 steps) on 4 vCPUs (AMD EPYC).", "r²SCAN single point, 9 runs: from 6 s (5 atoms, 100 k-points) to 47 s (40 atoms, 4 k-points, cell with vacuum) on 4 vCPUs (AMD EPYC), summing to 2.7 min.", "r²SCAN single point, 3 runs (cell with vacuum): from 15 s (40 atoms, 9 k-points) to 22 s (60 atoms, 9 k-points) on 16 vCPUs (AMD EPYC), summing to 54 s.", "r²SCAN single point with band energies, 2 runs (cell with vacuum): 45 s (35 atoms, 15 k-points, bands at 32 k-points) and 67 s (60 atoms, 9 k-points, bands at 16 k-points) on 16 vCPUs (AMD EPYC).", "r²SCAN single point with band energies, 3 runs: from 6 s (5 atoms, 144 k-points, bands at 1 k-point) to 21 s (15 atoms, 25 k-points, bands at 16 k-points, cell with vacuum) on 4 vCPUs (AMD EPYC), summing to 33 s.", "HSE06 single point (5 atoms, 144 k-points): 6 s on 16 vCPUs (AMD EPYC).", "HSE06 single point, 3 runs (cell with vacuum): from 28 s (10 atoms, 9 k-points) to 19 min (40 atoms, 4 k-points) on 16 vCPUs (AMD EPYC), summing to 26 min.", "Together these used 9.2 vCPU-hours.", "These runs were for 3 cuts of its faces together."]}}